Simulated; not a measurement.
{"formula": "BaPtIn2Ge", "space_group": "I4mm", "property": "optical response and colour of a metal", "method": {"name": "r²SCAN", "program": "dft", "known_error": "In our tests on 21 metals, its reflectance near 633 nm missed the measured one by 4 percentage points in the median, but by 19 to 28 in copper, TiN and AuAl₂, and in an earlier test by 38 in VN."}, "notes": ["The spectrum is that of independent particles, without local fields or spin–orbit coupling. The free electrons' damping isn't calculated, but taken as 0.1 eV. The transitions between bands are smeared by 0.1 eV, and their lifetimes, which would smooth peaks and dips, are left out.", "A reflectance is a flat surface's at normal incidence, and the colour is that of its mirror reflection in daylight. They and ε are means over polarisations. The film is free-standing and has that mean ε, and the sunlight is AM1.5G. The sphere is far smaller than the wavelength, and a value for a range is a mean over photon energy.", "The lowest plasmon is taken as the first energy at which ε₁ rises through zero with an ε₂ under 2, or under 5 if that zero is sharp. The strongest peak of energy loss can lie far higher. Over 8 eV ε₁ often grazes zero, so the plasmon can be many eV wide, and another zero could have counted. Its energy hasn't been tested against measurement."], "values": {"unscreened_plasma_energy_of_free_electrons_eV": 4.91, "least_unscreened_plasma_energy_over_polarisations_eV": 4.79, "polarisation_of_plasmon_and_onset": "none, as they are those of the mean ε", "lowest_plasmon_eV": 11.73, "interband_onset_eV": null, "reflectance_percent": {"450 nm": 54, "550 nm": 58, "633 nm": 54, "650 nm": 54}, "permittivity_at_633_nm": {"ε1": 1.2, "ε2": 22}, "interband_ε2": {"0.5 eV": 39, "0.75 eV": 19, "1 eV": 17, "1.25 eV": 15, "1.5 eV": 17, "2 eV": 21, "3 eV": 10, "5 eV": 6.5}, "colour_CIELAB": {"L*": 80, "a*": -3, "b*": 3, "C*": 4}, "sunlight_absorbed_by_an_opaque_piece_percent": 43, "daylight_through_a_10_nm_film_percent": 23, "width_of_hyperbolic_range_eV": 0.0, "absorption_of_a_small_sphere_in_water_um2_per_um3": {"400 to 700 nm": 18, "700 to 1350 nm": 7.2}, "mean_interband_ε2_from_800_to_2500_nm": 19}, "structure": {"cell": {"a": 4.678, "c": 11.43}, "sites": [["Ba", "2a", 0, 0, 0], ["Pt", "2a", 0, 0, 0.3703], ["In", "4b", 0, 0.5, 0.2478], ["Ge", "2a", 0, 0, 0.5866]], "relaxed_in": "r²SCAN", "starting_structure": "a guess, made by putting other elements into another crystal's structure, and relaxing or resizing it with learned potentials"}, "ground_state": {"method": "r²SCAN", "program": "dft", "energy_above_hull_meV_per_atom": 0, "magnetic_order": "none"}, "notes_on_the_results": {"notes": ["The free electrons' plasma energy is 4.91 eV (5.0 across c and 4.8 along c). The mean ε₁ first rises through zero at 1.29 eV, but with an ε₂ of 17 that is too damped to count as a plasmon. The lowest zero that is sharp, or has little loss, is the plasmon at 11.73 eV.", "Up to 8 eV, the mean ε₂ of the transitions between bands has a local peak of 21 at 2.0 eV. It is already over 1 at 0.3 eV, the lowest energy that is looked at, so no onset is given. A clear window, in which it stays under 1 just above the plasmon, is looked for only where the plasmon lies under 5 eV.", "The absorption of a small sphere of it in water has no strong, clear peak between 0.5 and 5 eV, but rises to 79 μm² per μm³ by 5 eV. The sphere's plasmon needs ε₁ near −3.5 and a small ε₂.", "From 1.22 eV to 1.50 eV, ε₁ is negative for one polarisation and positive for another. But to count as hyperbolic it has to be larger in size than ε₂ in both, and no such range is 0.05 eV wide. Within that stretch it comes nearest at 1.34 eV, where ε is 3.2 + 16i across c and −3.6 + 18i along c."]}, "run_times": {"this_property": ["r²SCAN single point with independent-particle optics (5 atoms, 512 k-points, 46 empty bands): 15 min on 4 vCPUs (AMD EPYC)."]}}